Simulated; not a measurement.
{"formula": "Sc2Si9B36C", "space_group": "Cm", "property": "surface energy and band edges", "of": {"face": "(2 0 -1)", "terminations": ["Si3B3C, with Si at 0.57 Å beneath it as cut", "2 Sc, with Si at 0.69 Å beneath it as cut"]}, "method": {"name": "r²SCAN on a slab, with HSE06 for the band edges that are marked so", "program": "dft", "known_error": "In our tests on ten faces, ionisation energies were on average 0.4 eV off in HSE06 and 0.8 in r²SCAN, and up to 1.1 and 1.7 too low (MgO), and seven faces' affinities 0.3 and 0.4 eV off on average, and up to 0.9 and 1.2; the surface energy is untested."}, "notes": ["The band edges given are the crystal's own.", "Broken Si–B and Si–C bonds may be left dangling, and a face that rebonds can have a far lower energy and other band edges.", "The surface stress is rough: in our test on one face of a metal, it went from 0.8 to 1.9 N/m with the mesh and the thickness.", "The slab's two sides differ, so its energy and stress are their means, and any pair of numbers is in the order of the terminations.", "The slab is bare and stoichiometric. A learned potential (PET-OMat) chose its cut and starting positions, from which r²SCAN relaxed it, with its middle held. A reconstruction may have been missed.", "The remaining notes are on the crystal's structure and ground state.", "In an intermetallic compound, boride, carbide or silicide of a transition metal, the gap in r²SCAN can be too wide as well as too narrow."], "caution": "Some of these results are doubtful; see the notes after them.", "structure": {"cell": {"a": 12.399, "b": 10.061, "c": 7.943, "beta": 105.45}, "sites": [["Sc", "4b", 0.0019, 0.2509, -0.0027], ["Si", "2a", 0.0119, 0, 0.8411], ["Si", "2a", 0.1763, 0, 0.0739], ["Si", "2a", 0.3184, 0, 0.9287], ["Si", "2a", 0.4858, 0, 0.1551], ["Si", "2a", 0.7946, 0, 0.4569], ["Si", "4b", 0.2093, 0.1948, 0.2438], ["Si", "4b", 0.2911, 0.1936, 0.7571], ["B", "2a", 0.6235, 0, 0.0542], ["B", "2a", 0.7326, 0, 0.7739], ["B", "2a", 0.755, 0, 0.2043], ["B", "2a", 0.8715, 0, 0.9352], ["B", "4b", 0.0143, 0.157, 0.6777], ["B", "4b", 0.0385, 0.0865, 0.4805], ["B", "4b", 0.0528, 0.3248, 0.7011], ["B", "4b", 0.0925, 0.2211, 0.3774], ["B", "4b", 0.1029, 0.3708, 0.5168], ["B", "4b", 0.1326, 0.2069, 0.6082], ["B", "4b", 0.138, 0.4097, 0.8716], ["B", "4b", 0.2133, 0.3548, 0.0799], ["B", "4b", 0.2834, 0.3563, 0.9104], ["B", "4b", 0.3584, 0.4094, 0.1245], ["B", "4b", 0.3694, 0.1999, 0.3924], ["B", "4b", 0.4013, 0.3545, 0.4944], ["B", "4b", 0.4098, 0.214, 0.6261], ["B", "4b", 0.4469, 0.3213, 0.3013], ["B", "4b", 0.4616, 0.0837, 0.5226], ["B", "4b", 0.4893, 0.1516, 0.3264], ["C", "2a", 0.6826, 0, 0.5656]], "relaxed_in": "r²SCAN", "starting_structure": "a guess, made by putting other elements into another crystal's structure, and relaxing or resizing it with learned potentials", "slab": {"atoms": 144, "thickness_A": 16.4, "surface_cell": {"a": 10.03, "b": 10.03, "gamma": 119.8}}}, "values": {"mean_surface_energy_J_per_m2": 2.26, "ionisation_energy_eV": [5.08, 4.88], "electron_affinity_eV": [4.26, 4.06], "ionisation_energy_hse06_eV": [5.42, 5.25], "electron_affinity_hse06_eV": [4.02, 3.85], "work_function_eV": [4.34, 4.14], "mean_tensile_surface_stress_averaged_over_directions_N_per_m": -0.6, "outer_atoms_move_out_from_slab_middle_A": [{"Si": {"least": -0.35, "greatest": 0.01}, "B": -0.29, "C": -0.07}, {"Sc": -0.35}]}, "ground_state": {"method": "r²SCAN", "program": "dft", "energy_above_hull_meV_per_atom": 0, "magnetic_order": "none"}, "notes_on_the_results": {"notes": ["The slab has no gap, because its faces have states of their own or charge passes between them. Moments or a larger reconstruction could open a gap and lower the energy.", "HSE06 was run on a mesh that is coarse for a slab with no gap, so its band edges are less sure.", "The cut breaks 13.7 Sc–B (2.78 to 2.97 Å), 6.9 Si–B (2.03 to 2.07 Å), 2.3 Sc–Si (3.33 Å) and 1.1 Si–C (1.82 Å) bonds per nm², besides 4.6 Sc–Si (2.83 to 2.85 Å) contacts, for the two new faces together.", "Another cut of this face gives 2.25 J/m², as the mean of its two sides."]}, "run_times": {"this_property": ["The learned potential PET-OMat, first guess at the structure, which DFT may not use (48 atoms): 18 s on 4 vCPUs (AMD EPYC).", "The learned potential PET-OMat, screening and relaxations of candidate slabs, 4 runs: from 2.6 min (at most 128 atoms, 1 face) to 5.9 min (at most 200 atoms, 7 faces) on 16 vCPUs, summing to 16 min.", "r²SCAN single point, 31 runs: from 16 s (96 atoms, 4 k-points, cell with vacuum) to 4.2 min (144 atoms, 49 k-points, cell with vacuum) on 16 vCPUs, summing to 54 min.", "r²SCAN relaxation in a fixed cell, 15 runs (cell with vacuum): from 42 s (96 atoms, 9 k-points, 7 steps) to 4.8 min (144 atoms, 25 k-points, 8 steps) on 16 vCPUs, summing to 31 min.", "HSE06 single point with band energies (48 atoms, 45 k-points, bands at 4 k-points): 51 s on 32 vCPUs (AMD EPYC).", "r²SCAN single point with band energies, 4 runs: from 14 s (48 atoms, 48 k-points, bands at 1 k-point) to 4.9 min (144 atoms, 49 k-points, bands at 20 k-points, cell with vacuum) on 16 vCPUs (AMD EPYC), summing to 10 min.", "HSE06 single point, 5 runs (96 atoms, cell with vacuum): from 97 s (4 k-points) to 3.4 min (9 k-points) on 16 vCPUs (AMD EPYC), summing to 12 min.", "Together these used 33 vCPU-hours.", "These runs were for 5 cuts of its faces together."]}}